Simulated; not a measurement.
{"series": "H₂O splitting across the bonds of amorphous ZnSnO₃", "what_changes": "the bond", "about": "These values are gathered from the members' own records, and the series may have further members that aren't given here. A pair of members is compared in the methods that have both. The methods disagree on it if two put it in opposite orders, each by more than any stated margin, and it's otherwise too close to tell if one is within that margin. Signs are counted likewise. A percentage is null where the mean size is within the margin. Agreement between methods doesn't show that they're right.", "quantities": [{"quantity": "the lowest top over the free gas, in eV", "methods_and_checks": ["Plane-wave PAW DFT in VASP 6.6.1, at Γ, in periodic amorphous cells with no surface, which a learned potential quenched or annealed and DFT relaxed. The learned potential PET-MAD searched the bonds, and r²SCAN+rVV10 repeated a few. The other methods are single points at its structures. A molecule H–Y splits across a bond M–X, to give M–Y and X–H. It reacts, with no second one to help it, and energies have no zero-point term. A top is a path's highest saddle, and its barrier counts from the lowest minimum found before it, inside the film. A lowest value is among the few bonds that DFT repeated, and a typical one is a mean over about three near the potential's median. Energies over the free gas include the strain of making room in a cell of fixed volume, which a surface would spare, and which can outweigh the bonds' own energies in a dense film or for a large molecule. At a metal, Y usually ends among several cations, of which M is only one and needn't be the nearest, so a film's different bonds can give much the same products. In a silicate X may have no second Si, so that the reaction there cuts no bridge between two Si. These reactions missed our thin check against measurements: the lowest energies of reaction were about 1.1 eV (530%) too low, the measured ones lay between our lowest and typical ones, and one of three orders was wrong. In small molecules all four functionals put such tops about 0.2 eV (15%) under CCSD(T)'s, so their agreement doesn't bound the error. A typical value is also unsure by about 0.2 eV (11 to 27%), from the choice of bonds. In films with a metal, a harder search moved values by up to 0.4 eV (about half their size), and a large molecule's typical ones by far more."], "members": [{"member": "Sn–O", "note": "Of the 5 bonds studied, the molecule falls apart with no barrier once it's put there at 1 and falls apart from a start with the bond already open at 1. The lowest start from which it falls apart lies about 1.6 eV over the free gas, in r²SCAN+rVV10. M and X stay bonded.", "r²SCAN+rVV10": 0.23, "r²SCAN": 0.51, "rev-vdW-DF2": 0.54, "PBE0-D3(BJ)": 0.31}, {"member": "Zn–O", "note": "With the gas taken from the path's start, the film relaxes to a form 0.67 eV over its first, so energies over the bare film may be too high by as much, and the barrier off by as much.", "r²SCAN+rVV10": -0.07, "r²SCAN": 0.2, "rev-vdW-DF2": 0.35, "PBE0-D3(BJ)": 0.04}], "agreement": {"margin": 0.1, "all methods": {"on_each_member's_sign": {"agree": 1, "disagree": 0, "too_close_to_tell": 1}, "on_each_pair's_order": {"agree": 1, "disagree": 0}}, "r²SCAN against r²SCAN+rVV10": {"on_each_member's_sign": {"agree": 1, "disagree": 0, "too_close_to_tell": 1}, "on_each_pair's_order": {"agree": 1, "disagree": 0}, "mean_difference": 0.275, "mean_absolute_difference_as_percent_of_the_mean_size": 183.3, "mean_absolute_difference_in_changes_between_members_as_percent_of_their_mean_size": 3.3}, "rev-vdW-DF2 against r²SCAN+rVV10": {"on_each_member's_sign": {"agree": 1, "disagree": 0, "too_close_to_tell": 1}, "on_each_pair's_order": {"agree": 1, "disagree": 0}, "mean_difference": 0.365, "mean_absolute_difference_as_percent_of_the_mean_size": 243.3, "mean_absolute_difference_in_changes_between_members_as_percent_of_their_mean_size": 36.7}, "PBE0-D3(BJ) against r²SCAN+rVV10": {"on_each_member's_sign": {"agree": 1, "disagree": 0, "too_close_to_tell": 1}, "on_each_pair's_order": {"agree": 1, "disagree": 0}, "mean_difference": 0.095, "mean_absolute_difference_as_percent_of_the_mean_size": 63.3, "mean_absolute_difference_in_changes_between_members_as_percent_of_their_mean_size": 10.0}}}, {"quantity": "the barrier at the bond with the lowest top, in eV", "methods_and_checks": ["Plane-wave PAW DFT in VASP 6.6.1, at Γ, in periodic amorphous cells with no surface, which a learned potential quenched or annealed and DFT relaxed. The learned potential PET-MAD searched the bonds, and r²SCAN+rVV10 repeated a few. The other methods are single points at its structures. A molecule H–Y splits across a bond M–X, to give M–Y and X–H. It reacts, with no second one to help it, and energies have no zero-point term. A top is a path's highest saddle, and its barrier counts from the lowest minimum found before it, inside the film. A lowest value is among the few bonds that DFT repeated, and a typical one is a mean over about three near the potential's median. Energies over the free gas include the strain of making room in a cell of fixed volume, which a surface would spare, and which can outweigh the bonds' own energies in a dense film or for a large molecule. At a metal, Y usually ends among several cations, of which M is only one and needn't be the nearest, so a film's different bonds can give much the same products. In a silicate X may have no second Si, so that the reaction there cuts no bridge between two Si. These reactions missed our thin check against measurements: the lowest energies of reaction were about 1.1 eV (530%) too low, the measured ones lay between our lowest and typical ones, and one of three orders was wrong. In small molecules all four functionals put such tops about 0.2 eV (15%) under CCSD(T)'s, so their agreement doesn't bound the error. A typical value is also unsure by about 0.2 eV (11 to 27%), from the choice of bonds. In films with a metal, a harder search moved values by up to 0.4 eV (about half their size), and a large molecule's typical ones by far more."], "members": [{"member": "Sn–O", "note": "Of the 5 bonds studied, the molecule falls apart with no barrier once it's put there at 1 and falls apart from a start with the bond already open at 1. M and X stay bonded.", "r²SCAN+rVV10": 0.76, "r²SCAN": 0.76, "rev-vdW-DF2": 0.71, "PBE0-D3(BJ)": 0.77}, {"member": "Zn–O", "note": "With the gas taken from the path's start, the film relaxes to a form 0.67 eV over its first, so energies over the bare film may be too high by as much, and the barrier off by as much.", "r²SCAN+rVV10": 0.46, "r²SCAN": 0.47, "rev-vdW-DF2": 0.48, "PBE0-D3(BJ)": 0.48}], "agreement": {"margin": 0.1, "all methods": {"on_each_member's_sign": {"agree": 2, "disagree": 0}, "on_each_pair's_order": {"agree": 1, "disagree": 0}}, "r²SCAN against r²SCAN+rVV10": {"on_each_member's_sign": {"agree": 2, "disagree": 0}, "on_each_pair's_order": {"agree": 1, "disagree": 0}, "mean_difference": 0.005, "mean_absolute_difference_as_percent_of_the_mean_size": 0.8, "mean_absolute_difference_in_changes_between_members_as_percent_of_their_mean_size": 3.3}, "rev-vdW-DF2 against r²SCAN+rVV10": {"on_each_member's_sign": {"agree": 2, "disagree": 0}, "on_each_pair's_order": {"agree": 1, "disagree": 0}, "mean_difference": -0.015, "mean_absolute_difference_as_percent_of_the_mean_size": 5.7, "mean_absolute_difference_in_changes_between_members_as_percent_of_their_mean_size": 23.3}, "PBE0-D3(BJ) against r²SCAN+rVV10": {"on_each_member's_sign": {"agree": 2, "disagree": 0}, "on_each_pair's_order": {"agree": 1, "disagree": 0}, "mean_difference": 0.015, "mean_absolute_difference_as_percent_of_the_mean_size": 2.5, "mean_absolute_difference_in_changes_between_members_as_percent_of_their_mean_size": 3.3}}}, {"quantity": "the lowest energy of reaction, in eV", "methods_and_checks": ["Plane-wave PAW DFT in VASP 6.6.1, at Γ, in periodic amorphous cells with no surface, which a learned potential quenched or annealed and DFT relaxed. The learned potential PET-MAD searched the bonds, and r²SCAN+rVV10 repeated a few. The other methods are single points at its structures. A molecule H–Y splits across a bond M–X, to give M–Y and X–H. It reacts, with no second one to help it, and energies have no zero-point term. A top is a path's highest saddle, and its barrier counts from the lowest minimum found before it, inside the film. A lowest value is among the few bonds that DFT repeated, and a typical one is a mean over about three near the potential's median. Energies over the free gas include the strain of making room in a cell of fixed volume, which a surface would spare, and which can outweigh the bonds' own energies in a dense film or for a large molecule. At a metal, Y usually ends among several cations, of which M is only one and needn't be the nearest, so a film's different bonds can give much the same products. In a silicate X may have no second Si, so that the reaction there cuts no bridge between two Si. These reactions missed our thin check against measurements: the lowest energies of reaction were about 1.1 eV (530%) too low, the measured ones lay between our lowest and typical ones, and one of three orders was wrong. In small molecules all four functionals put such tops about 0.2 eV (15%) under CCSD(T)'s, so their agreement doesn't bound the error. A typical value is also unsure by about 0.2 eV (11 to 27%), from the choice of bonds. In films with a metal, a harder search moved values by up to 0.4 eV (about half their size), and a large molecule's typical ones by far more."], "members": [{"member": "Sn–O", "note": "M and X stay bonded.", "r²SCAN+rVV10": -0.42, "r²SCAN": -0.1, "rev-vdW-DF2": -0.21, "PBE0-D3(BJ)": -0.15}, {"member": "Zn–O", "note": "M and X stay bonded.", "r²SCAN+rVV10": -0.42, "r²SCAN": -0.1, "rev-vdW-DF2": -0.2, "PBE0-D3(BJ)": -0.15}], "agreement": {"margin": 0.1, "all methods": {"on_each_member's_sign": {"agree": 0, "disagree": 0, "too_close_to_tell": 2}, "on_each_pair's_order": {"agree": 0, "disagree": 0, "too_close_to_tell": 1}}, "r²SCAN against r²SCAN+rVV10": {"on_each_member's_sign": {"agree": 0, "disagree": 0, "too_close_to_tell": 2}, "on_each_pair's_order": {"agree": 0, "disagree": 0, "too_close_to_tell": 1}, "mean_difference": 0.32, "mean_absolute_difference_as_percent_of_the_mean_size": 76.2, "mean_absolute_difference_in_changes_between_members_as_percent_of_their_mean_size": null}, "rev-vdW-DF2 against r²SCAN+rVV10": {"on_each_member's_sign": {"agree": 2, "disagree": 0}, "on_each_pair's_order": {"agree": 0, "disagree": 0, "too_close_to_tell": 1}, "mean_difference": 0.215, "mean_absolute_difference_as_percent_of_the_mean_size": 51.2, "mean_absolute_difference_in_changes_between_members_as_percent_of_their_mean_size": null}, "PBE0-D3(BJ) against r²SCAN+rVV10": {"on_each_member's_sign": {"agree": 2, "disagree": 0}, "on_each_pair's_order": {"agree": 0, "disagree": 0, "too_close_to_tell": 1}, "mean_difference": 0.27, "mean_absolute_difference_as_percent_of_the_mean_size": 64.3, "mean_absolute_difference_in_changes_between_members_as_percent_of_their_mean_size": null}}}, {"quantity": "a typical energy of reaction, in eV", "methods_and_checks": ["Plane-wave PAW DFT in VASP 6.6.1, at Γ, in periodic amorphous cells with no surface, which a learned potential quenched or annealed and DFT relaxed. The learned potential PET-MAD searched the bonds, and r²SCAN+rVV10 repeated a few. The other methods are single points at its structures. A molecule H–Y splits across a bond M–X, to give M–Y and X–H. It reacts, with no second one to help it, and energies have no zero-point term. A top is a path's highest saddle, and its barrier counts from the lowest minimum found before it, inside the film. A lowest value is among the few bonds that DFT repeated, and a typical one is a mean over about three near the potential's median. Energies over the free gas include the strain of making room in a cell of fixed volume, which a surface would spare, and which can outweigh the bonds' own energies in a dense film or for a large molecule. At a metal, Y usually ends among several cations, of which M is only one and needn't be the nearest, so a film's different bonds can give much the same products. In a silicate X may have no second Si, so that the reaction there cuts no bridge between two Si. These reactions missed our thin check against measurements: the lowest energies of reaction were about 1.1 eV (530%) too low, the measured ones lay between our lowest and typical ones, and one of three orders was wrong. In small molecules all four functionals put such tops about 0.2 eV (15%) under CCSD(T)'s, so their agreement doesn't bound the error. A typical value is also unsure by about 0.2 eV (11 to 27%), from the choice of bonds. In films with a metal, a harder search moved values by up to 0.4 eV (about half their size), and a large molecule's typical ones by far more."], "members": [{"member": "Sn–O", "note": "It's over 2 bonds. The potential found a path of this reaction's own at only 9 of 16 random bonds. M and X stay bonded at 2 of them.", "r²SCAN+rVV10": 0.85, "r²SCAN": 1.15, "rev-vdW-DF2": 1.09, "PBE0-D3(BJ)": 1.09}, {"member": "Zn–O", "note": "It's over 3 bonds. A doubt at one of them: It isn't known whether the film goes back to what it was once the gas is taken away. A doubt at one of them: It isn't known whether the film goes back to what it was once the gas is taken away.", "r²SCAN+rVV10": 0.57, "r²SCAN": 0.87, "rev-vdW-DF2": 0.88, "PBE0-D3(BJ)": 0.74}], "agreement": {"margin": 0.1, "all methods": {"on_each_member's_sign": {"agree": 2, "disagree": 0}, "on_each_pair's_order": {"agree": 1, "disagree": 0}}, "r²SCAN against r²SCAN+rVV10": {"on_each_member's_sign": {"agree": 2, "disagree": 0}, "on_each_pair's_order": {"agree": 1, "disagree": 0}, "mean_difference": 0.3, "mean_absolute_difference_as_percent_of_the_mean_size": 42.3, "mean_absolute_difference_in_changes_between_members_as_percent_of_their_mean_size": 0.0}, "rev-vdW-DF2 against r²SCAN+rVV10": {"on_each_member's_sign": {"agree": 2, "disagree": 0}, "on_each_pair's_order": {"agree": 1, "disagree": 0}, "mean_difference": 0.275, "mean_absolute_difference_as_percent_of_the_mean_size": 38.7, "mean_absolute_difference_in_changes_between_members_as_percent_of_their_mean_size": 25.0}, "PBE0-D3(BJ) against r²SCAN+rVV10": {"on_each_member's_sign": {"agree": 2, "disagree": 0}, "on_each_pair's_order": {"agree": 1, "disagree": 0}, "mean_difference": 0.205, "mean_absolute_difference_as_percent_of_the_mean_size": 28.9, "mean_absolute_difference_in_changes_between_members_as_percent_of_their_mean_size": 25.0}}}]}